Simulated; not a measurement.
{"material": "amorphous SiO₂/largely crystalline HfO₂ with an oxide layer of 75% In and 25% Ti", "family": "dipole layers between amorphous silica and largely crystalline hafnia", "design": {"dopant": "In", "codopant": "Ti", "share": 25}, "added_cations_1e14_per_cm2": {"In": 5.44, "Ti": 1.81}, "method": "Learned potentials made this structure. NEP89 quenched the two films, and PET-MAD relaxed them, and then, with every mass set to 25 u, melted the middle of the stack at 5000 K, held it at 3200 K for 4.5 ps, cooled it to 1400 K in 9 ps and then to 100 K, and relaxed it. r²SCAN at 500 eV (PAW, Γ point, dipole correction) then relaxed it for up to 12 steps, towards 0.12 eV/Å. Atoms tagged 0 stayed where the potentials put them, and those tagged 2 moved as one body. The undoped stacks' and crystalline oxides' values were calculated beforehand in the DFT code, with the same PAW files. A threshold shift is the vacuum step of a blank, which is the same stack with a layer of HfO₂, less this stack's.", "check_against_measurements": "This method missed its check: for six elements, differences between mean shifts were 0.32 V off, where 0.25 was allowed and predicting no change gives 0.44. That supports a large change's direction, and not its size. The other quantities are unchecked. No measured shift was compared for In. Measured with Ti alone, in other stacks: about +0.25 V for 1 nm of its oxide (Maeng et al., Applied Physics Letters 96, 082905, 2010).", "limits": "There is no silicon channel, gate metal or fixed charge, and the layer was put at the interface by hand. The potentials have no explicit long-range electrostatics. PET-MAD's energies favour large dipoles more than r²SCAN's do, so it probably exaggerates differences between layers. The slab's free faces can set its gap. The melt's height is fixed by an assumed volume for each oxide, which the added thickness mostly repeats.", "note": "This is one small glass. Its step scatters from glass to glass by 0.6 to 1.2 V, depending on the layer, so only the mean of many is a prediction. A state's shares are as the DFT code divides it among the atoms, and another division would give other shares.", "zero_of_the_shifts": "The blank only adds HfO₂ to HfO₂, which should shift nothing, yet its vacuum step lies 0.26 ± 0.05 V from that of the stack with no layer, for an unknown cause. So the zero of these shifts is unsure by about that much, and those from the blank were mostly more negative than the measured ones. This layer's mean shift is negative from the blank and positive from the stack with no layer, so the calculation doesn't show which way it moves a threshold.", "threshold_shift_of_all_cells_V": {"mean": -0.043, "standard_error": 0.065, "cells": 127, "mean_from_the_stack_with_no_layer": 0.22}, "r2SCAN": {"vacuum_step_hafnia_less_silica_eV": -1.709, "slab_gap_eV": 3.171, "highest_filled_state_shares": {"O": 0.95, "Si": 0.0, "Hf": 0.03, "In": 0.02, "Ti": 0.0}, "lowest_empty_state_shares": {"O": 0.5, "Si": 0.04, "Hf": 0.03, "In": 0.3, "Ti": 0.13}, "threshold_shift_V": 0.164, "largest_force_left_eV_per_angstrom": 0.072, "dopants": {"In": {"effective_coordination_number": 4.39, "oxygen_bond_angstrom": 2.091, "share_of_its_oxygens_on_Si": 0.71, "share_of_its_oxygens_on_Hf": 0.29}, "Ti": {"effective_coordination_number": 4.24, "oxygen_bond_angstrom": 1.845, "share_of_its_oxygens_on_Si": 0.38, "share_of_its_oxygens_on_Hf": 0.5}}, "Si_O_Si_bridges": 40, "oxygens_on_one_Si": 16, "O_O_bonds": 0}, "structure_from_the_learned_potentials": {"cell_angstrom": [10.5, 10.5, 29.0], "elements": "O Si Si Si O O O Si O O O O O O O Si O O Si Si O O Si O O Si O O Si O Si O Si O Si O O O Si O O O O O Si Si O O O Si O O O O Si O O Si O O O O O Si O Si O Si Si Si O O O O O Hf O Hf O O Hf Hf Hf Hf Hf O O O Hf O O O O Hf O Hf O O O O O O O O O O O O O Hf O Hf Hf O Hf Hf O O O O Hf Hf O O O Hf O O Hf O Hf Hf Hf O O O Hf O O O O Hf O O O In O In In In In O In O O O Ti O O O O O Ti O O", "tags": "111010100110101011000100100011101000011111101111011010101000010100111010111121111111212121222221221212221222122122211111211122211122221122122121111111111111111111111", "positions_angstrom": [[2.654, 10.36, 18.401], [6.046, 9.281, 10.37], [0.689, 10.251, 11.165], [6.634, 8.382, 7.487], [5.688, 2.438, 10.484], [3.826, 2.789, 8.802], [1.862, 8.153, 14.094], [9.465, 2.589, 8.255], [0.504, 2.255, 7.791], [3.49, 5.091, 14.527], [3.165, 7.495, 11.696], [0.215, 10.23, 7.749], [6.43, 8.195, 11.525], [9.564, 5.928, 6.068], [4.411, 9.201, 10.151], [0.152, 10.073, 6.113], [7.985, 2.353, 11.966], [4.79, 6.731, 9.739], [8.408, 1.641, 5.818], [4.251, 2.934, 7.263], [5.741, 6.997, 7.489], [3.127, 2.272, 11.502], [5.97, 5.375, 7.41], [7.142, 5.053, 6.346], [6.362, 5.594, 11.548], [5.689, 0.572, 6.08], [8.088, 7.968, 6.944], [10.138, 7.206, 8.378], [9.525, 2.161, 11.358], [1.118, 2.292, 15.22], [5.503, 5.343, 10.153], [8.391, 1.663, 7.453], [3.588, 7.731, 10.181], [6.766, 9.087, 8.93], [2.854, 0.858, 6.126], [1.548, 0.157, 5.454], [4.211, 0.313, 5.41], [1.253, 0.67, 9.948], [0.649, 7.364, 9.711], [4.235, 4.49, 10.635], [2.231, 7.587, 9.26], [0.499, 5.314, 13.322], [0.553, 5.997, 10.648], [4.683, 4.481, 6.963], [4.952, 5.673, 14.783], [1.008, 8.748, 15.372], [9.959, 8.494, 14.934], [9.281, 2.321, 9.798], [3.076, 2.492, 6.201], [6.523, 1.628, 11.576], [6.66, 0.136, 11.005], [6.43, 4.784, 8.846], [0.334, 8.734, 10.638], [9.149, 4.119, 7.859], [6.411, 6.947, 12.508], [2.651, 0.53, 7.736], [1.751, 10.418, 12.398], [9.586, 7.378, 6.845], [9.504, 0.503, 5.42], [8.792, 3.213, 5.42], [6.974, 1.133, 5.23], [8.909, 4.954, 11.633], [6.045, 9.573, 6.575], [4.099, 2.893, 10.41], [5.433, 1.809, 7.117], [8.686, 4.574, 6.365], [9.903, 0.621, 11.708], [5.069, 0.91, 14.12], [10.488, 4.982, 11.838], [1.196, 0.878, 8.37], [4.951, 9.902, 13.575], [10.424, 8.464, 5.948], [6.238, 1.075, 15.282], [8.391, 0.325, 16.661], [5.124, 6.223, 16.301], [8.329, 6.809, 18.225], [10.144, 1.23, 21.955], [3.078, 3.582, 19.584], [5.02, 7.778, 20.06], [9.755, 5.49, 18.794], [4.528, 1.026, 18.263], [10.318, 3.753, 19.607], [10.047, 9.162, 19.674], [6.62, 9.406, 19.716], [6.644, 5.009, 23.344], [1.631, 4.943, 19.279], [4.895, 8.961, 23.708], [4.861, 2.454, 20.065], [4.895, 7.593, 22.238], [6.699, 8.234, 18.023], [3.14, 3.758, 21.758], [6.644, 6.477, 21.949], [10.147, 3.758, 21.761], [10.143, 5.007, 23.346], [3.142, 1.229, 21.952], [8.675, 1.279, 18.345], [4.891, 3.712, 23.708], [1.396, 8.958, 23.71], [8.506, 3.442, 14.84], [10.143, 6.477, 21.953], [3.142, 7.24, 18.362], [1.396, 3.711, 23.72], [1.393, 0.9, 23.77], [8.394, 0.904, 23.769], [4.762, 10.251, 19.868], [8.39, 6.156, 23.767], [6.651, 3.756, 21.76], [4.895, 0.902, 23.762], [8.379, 6.456, 16.245], [4.894, 2.343, 22.237], [6.651, 9.006, 21.755], [3.216, 8.871, 19.61], [1.393, 7.592, 22.235], [1.393, 6.154, 23.768], [8.394, 7.594, 22.236], [1.108, 6.55, 18.065], [6.877, 5.547, 18.79], [3.68, 1.542, 14.567], [2.874, 2.342, 17.97], [0.031, 0.245, 18.517], [10.144, 10.254, 23.341], [1.392, 1.113, 17.229], [10.055, 7.954, 18.072], [5.767, 1.827, 12.965], [3.146, 6.478, 21.953], [6.646, 10.258, 23.34], [10.146, 9.007, 21.754], [8.459, 2.759, 20.043], [6.448, 3.609, 19.196], [8.371, 7.862, 20.086], [1.393, 2.345, 22.244], [8.396, 2.347, 22.242], [3.143, 10.254, 23.34], [8.399, 3.712, 23.719], [1.328, 10.23, 15.816], [10.418, 2.634, 17.806], [3.143, 5.007, 23.344], [6.648, 1.229, 21.95], [8.439, 10.401, 19.913], [4.896, 6.154, 23.77], [8.397, 8.961, 23.711], [5.071, 6.594, 18.261], [3.143, 9.006, 21.753], [1.327, 8.054, 20.056], [1.35, 2.541, 20.192], [6.736, 3.03, 15.954], [5.408, 2.852, 17.585], [2.104, 1.979, 13.335], [1.78, 6.102, 14.715], [10.237, 3.658, 15.871], [3.279, 9.053, 12.943], [0.838, 5.272, 16.445], [7.764, 4.412, 13.185], [4.554, 4.895, 19.171], [7.862, 3.124, 17.706], [4.875, 10.135, 16.897], [8.364, 7.652, 14.932], [6.074, 4.479, 14.512], [5.25, 6.851, 13.64], [0.206, 3.208, 11.863], [7.794, 6.746, 13.361], [7.063, 8.788, 15.274], [6.674, 10.098, 16.491], [6.635, 0.601, 18.422], [1.553, 7.639, 16.413]]}, "structure_after_r2SCAN": {"cell_angstrom": [10.5, 10.5, 29.0], "elements": "O Si Si Si O O O Si O O O O O O O Si O O Si Si O O Si O O Si O O Si O Si O Si O Si O O O Si O O O O O Si Si O O O Si O O O O Si O O Si O O O O O Si O Si O Si Si Si O O O O O Hf O Hf O O Hf Hf Hf Hf Hf O O O Hf O O O O Hf O Hf O O O O O O O O O O O O O Hf O Hf Hf O Hf Hf O O O O Hf Hf O O O Hf O O Hf O Hf Hf Hf O O O Hf O O O O Hf O O O In O In In In In O In O O O Ti O O O O O Ti O O", "tags": "111010100110101011000100100011101000011111101111011010101000010100111010111121111111212121222221221212221222122122211111211122211122221122122121111111111111111111111", "positions_angstrom": [[2.642, 10.268, 18.175], [6.018, 9.294, 10.343], [0.689, 10.23, 11.148], [6.634, 8.382, 7.487], [5.711, 2.5, 10.442], [3.826, 2.789, 8.802], [1.833, 8.064, 13.914], [9.465, 2.589, 8.255], [0.504, 2.255, 7.791], [3.448, 4.996, 14.255], [3.151, 7.45, 11.621], [0.215, 10.23, 7.749], [6.41, 8.203, 11.482], [9.564, 5.928, 6.068], [4.388, 9.197, 10.111], [0.152, 10.073, 6.113], [7.981, 2.319, 11.936], [4.77, 6.721, 9.683], [8.408, 1.641, 5.818], [4.251, 2.934, 7.263], [5.741, 6.997, 7.489], [3.134, 2.251, 11.464], [5.97, 5.375, 7.41], [7.142, 5.053, 6.346], [6.341, 5.583, 11.483], [5.689, 0.572, 6.08], [8.088, 7.968, 6.944], [10.138, 7.206, 8.378], [9.522, 2.126, 11.336], [1.082, 2.236, 15.076], [5.469, 5.335, 10.114], [8.391, 1.663, 7.453], [3.574, 7.721, 10.118], [6.766, 9.087, 8.93], [2.854, 0.858, 6.126], [1.548, 0.157, 5.454], [4.211, 0.313, 5.41], [1.247, 0.665, 9.944], [0.66, 7.357, 9.686], [4.196, 4.504, 10.618], [2.224, 7.594, 9.194], [0.338, 5.305, 13.26], [0.587, 5.977, 10.602], [4.683, 4.481, 6.963], [4.899, 5.574, 14.589], [1.008, 8.687, 15.192], [9.956, 8.472, 14.767], [9.264, 2.266, 9.78], [3.076, 2.492, 6.201], [6.512, 1.644, 11.522], [6.628, 0.155, 10.957], [6.43, 4.784, 8.846], [0.341, 8.716, 10.622], [9.149, 4.119, 7.859], [6.392, 6.936, 12.429], [2.651, 0.53, 7.736], [1.766, 10.393, 12.363], [9.586, 7.378, 6.845], [9.504, 0.503, 5.42], [8.792, 3.213, 5.42], [6.974, 1.133, 5.23], [8.887, 4.904, 11.436], [6.045, 9.573, 6.575], [4.105, 2.906, 10.396], [5.433, 1.809, 7.117], [8.686, 4.574, 6.365], [9.904, 0.593, 11.704], [5.068, 0.862, 14.013], [10.449, 4.95, 11.736], [1.196, 0.878, 8.37], [4.972, 9.876, 13.423], [10.424, 8.464, 5.948], [6.294, 0.989, 15.114], [8.408, 0.173, 16.453], [5.04, 6.059, 16.126], [8.314, 6.693, 18.005], [10.122, 1.108, 21.708], [3.066, 3.474, 19.35], [5.01, 7.67, 19.827], [9.75, 5.405, 18.598], [4.517, 0.919, 18.016], [10.311, 3.653, 19.378], [10.024, 9.059, 19.43], [6.607, 9.289, 19.479], [6.622, 4.887, 23.097], [1.616, 4.827, 19.06], [4.873, 8.839, 23.461], [4.84, 2.324, 19.828], [4.873, 7.471, 21.991], [6.686, 8.109, 17.79], [3.117, 3.636, 21.511], [6.621, 6.354, 21.702], [10.125, 3.636, 21.514], [10.121, 4.885, 23.1], [3.119, 1.107, 21.706], [8.656, 1.167, 18.116], [4.868, 3.589, 23.461], [1.374, 8.835, 23.463], [8.487, 3.396, 14.648], [10.12, 6.355, 21.706], [3.136, 7.122, 18.159], [1.373, 3.588, 23.473], [1.37, 0.778, 23.523], [8.371, 0.782, 23.522], [4.751, 10.129, 19.616], [8.368, 6.033, 23.52], [6.628, 3.634, 21.514], [4.872, 0.78, 23.515], [8.409, 6.316, 16.032], [4.872, 2.22, 21.99], [6.629, 8.884, 21.508], [3.201, 8.772, 19.366], [1.371, 7.47, 21.988], [1.37, 6.032, 23.52], [8.372, 7.472, 21.989], [1.096, 6.471, 17.883], [6.873, 5.418, 18.552], [3.69, 1.466, 14.531], [2.873, 2.254, 17.729], [0.021, 0.152, 18.298], [10.121, 10.132, 23.094], [1.376, 1.049, 17.02], [10.016, 7.864, 17.834], [5.707, 1.845, 12.881], [3.123, 6.356, 21.706], [6.624, 10.135, 23.093], [10.124, 8.884, 21.507], [8.438, 2.642, 19.818], [6.442, 3.492, 18.988], [8.347, 7.749, 19.851], [1.371, 2.223, 21.997], [8.373, 2.224, 21.995], [3.12, 10.132, 23.092], [8.376, 3.59, 23.472], [1.37, 10.168, 15.603], [10.387, 2.544, 17.588], [3.12, 4.884, 23.098], [6.625, 1.106, 21.703], [8.418, 10.285, 19.679], [4.873, 6.032, 23.523], [8.375, 8.838, 23.464], [5.057, 6.46, 18.07], [3.121, 8.884, 21.506], [1.302, 7.944, 19.801], [1.336, 2.421, 19.947], [6.711, 2.972, 15.739], [5.396, 2.762, 17.373], [2.133, 1.929, 13.274], [1.763, 6.034, 14.544], [10.194, 3.624, 15.687], [3.291, 9.007, 12.865], [0.869, 5.177, 16.28], [7.747, 4.397, 13.011], [4.559, 4.78, 19.003], [7.855, 3.016, 17.484], [4.87, 10.028, 16.647], [8.403, 7.563, 14.761], [6.043, 4.42, 14.308], [5.228, 6.836, 13.55], [0.199, 3.194, 11.798], [7.807, 6.687, 13.204], [7.056, 8.65, 15.076], [6.685, 9.972, 16.281], [6.621, 0.483, 18.189], [1.537, 7.578, 16.24]]}, "run_times": ["melt and quench of 2 cells with the learned potential PET-MAD, 64 runs (165 atoms): 2,012 to 5,506 s each on 4 vCPUs (AMD EPYC, Intel Xeon).", "r²SCAN relaxation, 127 runs (165 atoms): 102 to 1,129 s each on 16 vCPUs (AMD EPYC, Intel Xeon).", "HSE06 single point, 4 runs (165 atoms): 474 to 1,427 s each on 16 vCPUs (AMD EPYC, Intel Xeon)."]}